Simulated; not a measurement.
{"material": "amorphous Sn₄₉Zn₃₅In₁₆ oxide", "family": "amorphous oxide semiconductors", "design": {"base": "Sn", "second": "Zn", "second_percent": 35, "third": "In", "third_percent": 16, "fourth": null, "fourth_percent": 0}, "nominal_atomic_percent": {"In": 6.23, "O": 61.09, "Sn": 19.07, "Zn": 13.62}, "method": "One cell of this glass, which learned potentials quenched from the melt and DFT then relaxed. One cell's values scatter about the glass's. Springs kept the hot anions from pairing. So fast a quench leaves more disorder than a real glass has, and the composition may really crystallise or unmix. VASP then calculated the cells in r²SCAN+rVV10 at one k-point, without spin. A cell counts as relaxed if no force is over 0.15 eV/Å. A learned potential proposes how the ions follow a strain or a field, and directions in which it slides are pinned. That can leave one cell's modulus a fifth too high. The moduli are Voigt's averages, an upper bound. Neighbours are counted within 1.32 times the cation's usual distance to its three nearest anions, and their means are over the cations. The mean bond length averages each kind of bond's median. The formation energy is from the elements' crystals and molecules, whose runs had their own cutoff and k-meshes, with no correction. The electrons' responses are plain r²SCAN's. ε∞ is from our DFT code, by perturbation theory on a 3×3×3 mesh, with the cells as VASP had relaxed them. The ions' part of κ is VASP's, with Born charges from a finite field at one k-point. The spectrum is VASP's, of independent electrons on a 3×3×3 mesh, with the empty bands raised by HSE06's shift. Tauc's line is fitted where α is 30,000 to 200,000 per cm, and no gap is given where it ends well below the cells' lowest transitions. The index is at 633 nm, from our DFT code's ε∞, with that spectrum's dispersion.", "check_against_measurements": {"summary": "Against measurements on dense films and bulk glasses of oxides and oxynitrides, this method's mean error, and its root-mean-square error in a change, were: density 1% low and 5% (45 cases); Young's modulus 18% low and 21% (29 cases); index 1% high and 3% (34 cases); dielectric constant κ 3% low and 37% (76 cases); Tauc gap 13% low and 23% (31 cases, and 1 with no value). Over amorphous materials of all sorts, they were 1% high and 2% for 50 bond lengths, and 1% high and 13% for 53 coordination numbers. No formation energy or thermal conductivity was compared. Those cases had ε∞ from VASP's finite field at one k-point, so the index and κ with our DFT code's ε∞ haven't been compared with measurements.", "properties": {"density": {"bar": "met", "least_change_taken_as_resolved": "12%"}, "Young's modulus": {"bar": "missed, with an error in a change of 21% (23% among films), against a bar of 11% and 64% for predicting no change", "least_change_taken_as_resolved": "26%"}, "refractive index": {"bar": "missed, with an error in a change of 4.1% among films, against a bar of 3.5% and 19% for predicting no change", "least_change_taken_as_resolved": "7%"}, "dielectric constant κ": {"bar": "missed, with an error in a change of 37% (45% among films), against a bar of 15% and 90% for predicting no change", "least_change_taken_as_resolved": "57%"}, "mean bond length": {"bar": "missed, with an error in a change of 2.7% among films, against a bar of 2% and 22% for predicting no change", "least_change_taken_as_resolved": "4%"}, "mean coordination number": {"bar": "missed, with an error in a change of 13% (15% among films), against a bar of 10% and 69% for predicting no change", "least_change_taken_as_resolved": "17%"}}}, "atoms_in_the_cell": {"In": 6, "O": 61, "Sn": 19, "Zn": 14}, "density_g_per_cm3": 6.404, "youngs_modulus_gpa": 109.527, "mean_coordination": 5.282, "mean_bond_length_angstrom": 2.067, "formation_energy_ev_per_atom": -1.716, "static_dielectric_constant": 15.158, "refractive_index": 2.15, "bulk_modulus_gpa": 109.198, "shear_modulus_gpa": 41.088, "electronic_dielectric_constant": 4.341, "hse06_gap_between_levels_at_gamma_ev": 1.915, "failures": [], "structure_from_the_learned_potential": {"cubic_cell_side_angstrom": 10.807, "positions_angstrom": {"In": [[5.032, 8.312, 0.193], [4.301, 7.739, 5.675], [1.377, 0.796, 5.065], [2.708, 4.951, 0.622], [2.142, 10.129, 0.186], [2.963, 10.108, 8.02]], "O": [[10.429, 0.719, 8.402], [2.755, 6.573, 4.637], [8.317, 1.255, 10.733], [4.054, 7.328, 1.84], [4.574, 1.539, 0.607], [10.206, 9.463, 2.197], [8.071, 2.231, 7.344], [6.795, 7.643, 1.488], [4.937, 4.764, 1.257], [4.604, 5.771, 7.025], [0.437, 0.881, 0.377], [4.895, 0.23, 7.491], [6.687, 4.413, 8.617], [3.79, 9.469, 9.862], [2.753, 8.315, 6.983], [7.311, 5.376, 3.084], [6.413, 2.069, 2.349], [0.999, 3.649, 0.196], [5.888, 10.498, 4.187], [1.604, 8.308, 1.132], [0.584, 8.102, 4.203], [8.358, 10.089, 7.618], [8.384, 8.291, 4.091], [6.235, 1.583, 9.454], [9.518, 9.16, 10.439], [7.796, 10.52, 1.941], [8.294, 2.967, 4.435], [5.832, 6.716, 9.883], [1.631, 5.743, 7.031], [10.769, 10.203, 5.968], [2.585, 6.135, 9.606], [7.116, 5.598, 6.112], [9.62, 3.25, 2.036], [5.761, 2.592, 5.402], [1.25, 9.355, 9.179], [9.793, 3.341, 9.457], [2.574, 0.151, 1.994], [4.583, 4.803, 3.865], [6.549, 9.745, 10.135], [5.304, 9.916, 1.703], [10.743, 2.193, 5.925], [2.765, 3.268, 2.336], [0.55, 4.394, 4.408], [2.494, 1.101, 9.534], [8.587, 0.222, 4.802], [9.705, 4.751, 6.824], [5.807, 7.547, 4.136], [10.725, 7.793, 7.588], [7.745, 4.033, 0.209], [5.849, 8.256, 7.226], [1.511, 3.416, 8.173], [0.262, 1.115, 3.381], [9.658, 6.332, 0.363], [2.723, 3.531, 5.645], [3.378, 1.246, 4.317], [3.27, 9.067, 4.123], [3.874, 3.979, 9.937], [8.154, 7.138, 8.678], [1.803, 5.791, 2.294], [2.469, 0.85, 6.772], [4.255, 3.023, 7.743]], "Sn": [[9.843, 4.35, 0.461], [10.136, 9.471, 8.543], [9.949, 9.563, 4.184], [0.691, 2.158, 9.509], [4.078, 1.89, 6.117], [4.104, 10.604, 3.188], [3.129, 4.791, 8.142], [6.826, 9.076, 3.032], [4.273, 2.061, 9.509], [6.435, 0.69, 0.677], [2.26, 7.695, 2.936], [9.507, 10.794, 0.895], [2.509, 4.616, 3.886], [6.421, 9.96, 8.177], [6.422, 6.358, 7.94], [9.331, 0.885, 6.572], [5.53, 6.134, 2.602], [0.706, 4.023, 6.395], [7.839, 2.833, 9.277]], "Zn": [[7.917, 7.24, 10.648], [10.156, 2.855, 3.865], [7.001, 1.437, 4.261], [7.73, 6.545, 4.56], [8.131, 3.827, 6.126], [5.945, 4.811, 10.447], [1.725, 7.47, 8.609], [1.488, 1.817, 2.007], [10.577, 7.878, 0.978], [1.272, 7.416, 5.894], [9.562, 6.302, 7.764], [7.727, 3.568, 2.528], [4.689, 2.954, 2.129], [5.47, 4.517, 5.566]]}}, "structure_relaxed_by_dft": {"cubic_cell_side_angstrom": 10.784, "positions_angstrom": {"In": [[5.016, 8.288, 0.191], [4.291, 7.72, 5.666], [1.388, 0.778, 5.071], [2.694, 4.951, 0.62], [2.139, 10.122, 0.185], [2.97, 10.082, 8.001]], "O": [[10.394, 0.728, 8.39], [2.758, 6.56, 4.625], [8.282, 1.239, 10.696], [4.05, 7.313, 1.849], [4.561, 1.542, 0.62], [10.188, 9.418, 2.162], [8.045, 2.22, 7.331], [6.788, 7.633, 1.486], [4.918, 4.756, 1.258], [4.589, 5.76, 7.01], [0.426, 0.879, 0.375], [4.898, 0.215, 7.418], [6.682, 4.404, 8.599], [3.806, 9.486, 9.84], [2.751, 8.297, 6.971], [7.31, 5.361, 3.084], [6.396, 2.049, 2.353], [0.996, 3.649, 0.188], [5.871, 10.469, 4.196], [1.627, 8.297, 1.119], [0.593, 8.109, 4.19], [8.338, 10.072, 7.59], [8.387, 8.285, 4.089], [6.202, 1.554, 9.416], [9.479, 9.119, 10.386], [7.784, 10.49, 1.945], [8.291, 2.957, 4.43], [5.782, 6.698, 9.847], [1.622, 5.737, 7.012], [10.74, 10.167, 5.98], [2.566, 6.125, 9.589], [7.103, 5.592, 6.106], [9.617, 3.199, 2.012], [5.766, 2.59, 5.401], [1.248, 9.34, 9.16], [9.76, 3.332, 9.432], [2.559, 0.158, 1.999], [4.58, 4.777, 3.845], [6.555, 9.702, 10.114], [5.287, 9.894, 1.699], [10.737, 2.178, 5.915], [2.742, 3.255, 2.336], [0.547, 4.368, 4.385], [2.483, 1.107, 9.522], [8.563, 0.221, 4.788], [9.682, 4.726, 6.807], [5.805, 7.525, 4.137], [10.692, 7.766, 7.561], [7.72, 4.011, 0.226], [5.835, 8.243, 7.209], [1.507, 3.413, 8.153], [0.24, 1.037, 3.395], [9.645, 6.316, 0.336], [2.726, 3.524, 5.637], [3.376, 1.26, 4.313], [3.271, 9.06, 4.118], [3.861, 3.978, 9.922], [8.127, 7.145, 8.652], [1.784, 5.787, 2.289], [2.464, 0.854, 6.778], [4.242, 3.02, 7.732]], "Sn": [[9.816, 4.337, 0.455], [10.122, 9.456, 8.492], [9.946, 9.577, 4.148], [0.684, 2.159, 9.486], [4.086, 1.879, 6.115], [4.097, 10.597, 3.183], [3.118, 4.787, 8.121], [6.816, 9.056, 3.045], [4.254, 2.069, 9.504], [6.412, 0.675, 0.685], [2.255, 7.688, 2.934], [9.479, 10.752, 0.873], [2.505, 4.609, 3.879], [6.411, 9.943, 8.154], [6.401, 6.35, 7.926], [9.307, 0.891, 6.552], [5.534, 6.12, 2.596], [0.706, 4.015, 6.374], [7.808, 2.818, 9.258]], "Zn": [[7.93, 7.333, 10.612], [10.138, 2.823, 3.853], [6.986, 1.432, 4.256], [7.741, 6.538, 4.561], [8.092, 3.819, 6.114], [5.937, 4.811, 10.431], [1.703, 7.453, 8.598], [1.454, 1.814, 2.007], [10.582, 7.836, 0.957], [1.249, 7.427, 5.897], [9.528, 6.266, 7.766], [7.718, 3.553, 2.526], [4.678, 2.957, 2.152], [5.452, 4.513, 5.555]]}}, "run_times": ["r²SCAN response to a field in our DFT code, 4 runs (98 to 100 atoms): 27 to 29 s each on one H100."]}